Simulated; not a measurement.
{"case": "B in place of Si at the interface of NiSi₂(111) on Si(111), type A", "method": "The results below are calculated by density functional theory, and not measured. Each follows the name of its functional. The learned potential PET-MAD relaxed 191 starting structures. From its lowest and displacements of the best, r²SCAN in our DFT code (PAW, 500 eV, Gaussian smearing of 0.1 eV) relaxed 17 to 0.02 eV/Å on a shifted 3×3 k-mesh, and gave the listed sites' values on 6×6. The slab has a dipole correction. Its two ends are held, at the distance that PET-MAD's relaxation or else the clean cell gave, unless r²SCAN's stress across it was over 0.3 GPa and so reset that. HSE06, also in our DFT code, ran on the whole cell at r²SCAN's structures. Its value is its difference from r²SCAN on 4×4, added to r²SCAN's. Taking that on 3×3 instead moves the energies and shifts that are given by up to 0.04 eV. For 5 of HSE06's sites our DFT code warned that a state with a gap or unpaired electrons might lie lower, which wasn't pursued. Band edges are the bulk crystal's in the same functional, placed in the cell by the potential at its atoms. For the lower density, only each region's lowest site, and any undistorted rival of a distorted one, were relaxed again by r²SCAN in a wider cell, with spin where they had it and values on 3×3. The meshes leave a change of under about 0.03 eV between the densities unresolved. A site has spin only where a moment is given. Nothing has spin–orbit coupling.", "check_against_measurements": "This method failed its check against measurements: r²SCAN missed 14 segregation and partition energies at silicides and germanides by 0.46 eV (root mean square), against 0.28 eV for guessing zero, though nearly all of those rest on one study each and about half weren't at equilibrium. Its shifts at the lowest site missed 22 measured changes in the effective barrier, mostly at unknown densities of dopant, by 0.26 eV, against 0.29 eV for guessing no change, and had the right sign for only 11 of the 15 that were 0.1 eV or more. No measurement tested the segregation energy from the semiconductor's interior, which site is lowest, the barriers themselves, or any value in HSE06 or at the lower density.", "numerical_checks": "In 24 cases at contacts, r²SCAN single points in VASP came within 0.08 eV of our DFT code's for one segregation energy each and any shift, and a finer k-mesh moved those by up to 0.04 eV. A longer search found no lower site for that energy but for a form of Se in Si that only a dense sheet can take. A slab thinner by a fifth moved four dopants' energies at one contact by up to 0.07 eV from the semiconductor's interior and 0.13 eV from the metal's.", "limits": "This is one ordered interface at 0 K, with one dopant atom in each cell. It has no steps, dislocations, vacancies, clusters or second phases, which can dominate a real sample, and nothing tests whether so much of the dopant would dissolve.", "interface": "Calculated figures here are r²SCAN's, unless another method is named. NiSi₂ (fluorite type, space group Fm-3m, with a = 5.39 Å before straining) is laid with its (111) face on Si(111), and its [1 0 −1] direction along the semiconductor's [1 0 −1]. The semiconductor has r²SCAN's own lattice, and the contact is strained to fit it, by +1.1% both along that direction and across it. That leaves it under a mean tension of 2.3 GPa, which a relaxed film lacks. That stress lowers a dopant's energy inside the contact by about 0.07 eV for each 5 Å³ that it adds, and does the opposite for one that shrinks the crystal. The Si ends in a plane of 4 Si. The next plane has 4 Si, and the one over it 4 Ni. The bonds from the semiconductor to the contact, up to 1.2 times the sum of the covalent radii, are 4 Si–Si of 2.34 Å. In type A the two crystals have the same orientation. Each Ni atom at the interface has seven Si neighbours. The slab has 29 Å of the semiconductor under 14 Å of the contact. The contact's far face is held on the strained crystal's sites, and is bare. Hydrogen closes every bond of the semiconductor's far face. The learned potential PET-MAD searched over where each crystal ends and how the two lie, with single atoms of Ni and Si added or removed, and r²SCAN relaxed 3 of its lowest structures. The lowest of those was taken. Short anneals with that potential then found no lower arrangement of the same atoms. The search may have missed a lower structure, and kept only abrupt ones, so any mixing or further reaction of the two crystals is left out. The structure wasn't compared with a measured one.", "definitions": "The segregation energy is that of the cell with B on the lowest site found at the interface, less that with it on the lowest found in one side's interior, both in place of Si. It is negative where the dopant prefers the interface, which reaches from about 4.5 Å under the boundary to 3.4 Å over it. The boundary is the height at which Si, below, meets NiSi₂. The energies in sites count from that lowest site at the interface. Every cell is neutral and has one dopant, so in an interior too the dopants form a sheet. Its carriers can pass to the other side, 1 to 2 nm away, so that reference isn't a bulk crystal's at a set Fermi level. The shift is the doped cell's barrier for electrons less the clean cell's, from the electrostatic potential at the deep atoms of each side, so that it includes any band bending in the first 1 to 2 nm. The barrier for holes changes by as much the other way. A barrier lies between the Fermi level and a band edge of bulk Si, and is negative where the Fermi level is in that band. B was also tried in place of Ni or as an interstitial, with DFT only where the potential put that near the lowest. Sites that replace different atoms are compared at the chemical potentials that the crystals Si and NiSi₂ set.", "warnings": ["Some of these results are doubtful; see the notes after them."], "dopant_density_in_1e14_per_cm2": 1.95, "segregation_energy_eV": {"from the interior of Si": {"r2SCAN": -0.25, "HSE06": -0.37}, "from the interior of NiSi₂": {"r2SCAN": -0.69, "HSE06": -0.59}}, "electron_barrier_shift_eV": {"r2SCAN": 0.24, "HSE06": 0.42}, "lowest_site_at_the_interface": {"relaxed_in": "r2SCAN", "place": "the second atomic layer of Si", "sort": "in place of Si", "height_over_the_boundary_A": -1.9, "neighbours": "4 Si at 2.08 to 2.11 Å", "replaces_atom": 71}, "partition_energy_eV": {"inside NiSi₂ less inside Si": {"r2SCAN": 0.45, "HSE06": 0.22}}, "barriers_eV": {"r2SCAN": {"clean": {"for electrons": 0.53, "for holes": 0.25}, "doped": {"for electrons": 0.77, "for holes": 0.01}}, "HSE06": {"clean": {"for electrons": 0.71, "for holes": 0.44}, "doped": {"for electrons": 1.13, "for holes": 0.02}}}, "at_a_lower_density_in_r2SCAN": {"dopant_density_in_1e14_per_cm2": 0.49, "segregation_energy_eV": {"from the interior of Si": -0.23, "from the interior of NiSi₂": -0.91}, "electron_barrier_shift_eV": 0.16, "neighbours_at_the_interface": "4 Si at 2.08 to 2.09 Å"}, "sites": [{"relaxed_in": "r2SCAN", "place": "the interior of Si", "sort": "in place of Si", "height_over_the_boundary_A": -14.6, "neighbours": "4 Si at 2.07 to 2.13 Å", "replaces_atom": 36, "counts_as_the_interface": false, "energy_eV": {"r2SCAN": 0.25, "HSE06": 0.37}, "raises_the_upper_ends_levels_against_the_lowers_by_eV": {"r2SCAN": -0.3}}, {"relaxed_in": "r2SCAN", "place": "the sixth atomic layer of Si", "sort": "in place of Si", "height_over_the_boundary_A": -8.3, "neighbours": "4 Si at 2.07 to 2.13 Å", "replaces_atom": 40, "counts_as_the_interface": false, "energy_eV": {"r2SCAN": 0.2}, "raises_the_upper_ends_levels_against_the_lowers_by_eV": {"r2SCAN": -0.25}}, {"relaxed_in": "r2SCAN", "place": "the third atomic layer of Si", "sort": "in place of Si", "height_over_the_boundary_A": -4.3, "neighbours": "4 Si at 2.07 to 2.12 Å", "replaces_atom": 70, "counts_as_the_interface": true, "energy_eV": {"r2SCAN": 0.14, "HSE06": 0.19}, "electron_barrier_shift_eV": {"r2SCAN": 0.25, "HSE06": 0.44}}, {"relaxed_in": "r2SCAN", "place": "the second atomic layer of Si", "sort": "in place of Si", "height_over_the_boundary_A": -1.9, "neighbours": "4 Si at 2.08 to 2.11 Å", "replaces_atom": 71, "counts_as_the_interface": true, "energy_eV": {"r2SCAN": 0.0, "HSE06": 0.0}, "electron_barrier_shift_eV": {"r2SCAN": 0.24, "HSE06": 0.42}}, {"relaxed_in": "r2SCAN", "place": "the first atomic layer of Si", "sort": "in place of Si", "height_over_the_boundary_A": -1.1, "neighbours": "4 Si at 2.07 to 2.12 Å", "replaces_atom": 72, "counts_as_the_interface": true, "energy_eV": {"r2SCAN": 0.01, "HSE06": -0.01}, "electron_barrier_shift_eV": {"r2SCAN": 0.23, "HSE06": 0.41}}, {"relaxed_in": "r2SCAN", "place": "the first atomic layer of NiSi₂", "sort": "in place of Si", "height_over_the_boundary_A": 1.4, "neighbours": "4 Si at 2.08 to 2.44 Å and 3 Ni at 2.27 to 2.28 Å", "replaces_atom": 73, "counts_as_the_interface": true, "energy_eV": {"r2SCAN": 0.65}, "electron_barrier_shift_eV": {"r2SCAN": 0.12}}, {"relaxed_in": "r2SCAN", "place": "the interior of NiSi₂", "sort": "in place of Si", "height_over_the_boundary_A": 7.4, "neighbours": "4 Ni at 2.22 to 2.30 Å", "replaces_atom": 92, "counts_as_the_interface": false, "energy_eV": {"r2SCAN": 0.71}}, {"relaxed_in": "r2SCAN", "place": "the interior of NiSi₂", "sort": "in place of Si", "height_over_the_boundary_A": 8.8, "neighbours": "4 Ni at 2.23 to 2.32 Å", "replaces_atom": 115, "counts_as_the_interface": false, "energy_eV": {"r2SCAN": 0.69, "HSE06": 0.59}}], "change_in_an_electrons_potential_energy": {"about": "In r²SCAN, with the dopant on that lowest site: the median over the other atoms in slices of 4 Å, against the deep atoms of Si.", "height_over_the_boundary_A": [-30, -27, -22, -17, -14, -10, -6, -2, 2, 6, 10, 14], "eV": [-0.01, -0.01, 0.0, 0.01, 0.03, 0.07, 0.21, 0.12, -0.15, -0.23, -0.24, -0.24]}, "structures": {"about": "Cartesian positions in Å, both relaxed in r²SCAN. The doped one has the lowest site at the interface, and began from PET-MAD's relaxed structure. Atoms count from 1.", "cell": [[7.6993, 0.0, 0.0], [-3.8496, 6.6678, 0.0], [0.0, 0.0, 59.6805]], "boundary_z": 38.21, "held_atoms": [1, 2, 8, 9, 15, 16, 22, 23, 29, 30, 31, 32, 117, 119, 120, 125, 127, 128, 133, 135, 136, 141, 143, 144], "clean": ["Si -1.917 3.330 7.995", "Si 0.008 4.442 8.755", "Si 0.009 4.441 11.109", "Si 1.934 5.553 11.896", "Si 1.935 5.552 14.252", "Si -3.840 6.664 15.038", "Si -3.839 6.663 17.395", "Si -3.842 6.665 7.995", "Si 1.932 1.108 8.755", "Si 1.934 1.107 11.109", "Si 3.859 2.219 11.896", "Si 3.860 2.219 14.252", "Si -1.915 3.330 15.038", "Si -1.914 3.330 17.395", "Si 1.932 3.331 7.995", "Si 3.857 4.442 8.754", "Si 3.859 4.441 11.109", "Si -1.916 5.553 11.896", "Si -1.915 5.552 14.252", "Si 0.010 6.664 15.038", "Si 0.011 6.664 17.395", "Si 0.008 6.664 7.995", "Si 5.782 1.108 8.755", "Si 5.784 1.107 11.109", "Si 0.009 2.219 11.896", "Si 0.010 2.218 14.252", "Si 1.935 3.330 15.038", "Si 1.936 3.330 17.395", "H -1.917 3.330 6.500", "H -3.842 6.665 6.500", "H 1.932 3.330 6.500", "H 0.008 6.664 6.500", "Si 1.935 1.107 18.181", "Si 1.936 1.107 20.538", "Si 3.861 2.218 21.324", "Si 3.862 2.218 23.681", "Si -1.913 3.329 24.467", "Si -1.912 3.329 26.825", "Si 0.013 4.441 27.611", "Si 0.014 4.440 29.968", "Si 1.938 5.552 30.753", "Si 0.011 4.441 18.181", "Si 0.012 4.441 20.538", "Si 1.936 5.552 21.324", "Si 1.937 5.552 23.681", "Si -3.837 6.663 24.467", "Si -3.837 6.663 26.825", "Si 1.937 1.107 27.610", "Si 1.939 1.106 29.968", "Si 3.863 2.218 30.753", "Si 5.785 1.107 18.181", "Si 5.786 1.107 20.538", "Si 0.011 2.218 21.324", "Si 0.012 2.218 23.681", "Si 1.937 3.329 24.467", "Si 1.938 3.329 26.825", "Si 3.862 4.441 27.610", "Si 3.863 4.440 29.968", "Si -1.912 5.552 30.753", "Si 3.860 4.441 18.181", "Si 3.861 4.441 20.538", "Si -1.914 5.552 21.324", "Si -1.912 5.552 23.681", "Si 0.012 6.663 24.467", "Si 0.013 6.663 26.825", "Si 5.787 1.107 27.610", "Si 5.788 1.106 29.968", "Si 0.013 2.218 30.753", "Si 1.939 5.551 33.111", "Si -3.836 6.663 33.896", "Si -3.832 6.661 36.256", "Si 1.942 1.105 37.035", "Si 1.973 1.087 39.379", "Si 3.864 2.217 33.111", "Si -1.912 3.329 33.896", "Si -1.907 3.327 36.256", "Si 0.017 4.439 37.035", "Si 0.048 4.421 39.379", "Si -1.911 5.551 33.111", "Si 0.013 6.663 33.896", "Si 0.018 6.661 36.256", "Si 5.791 1.105 37.035", "Si 5.822 1.087 39.379", "Si 0.014 2.218 33.111", "Si 1.938 3.329 33.896", "Si 1.943 3.327 36.256", "Si 3.866 4.439 37.035", "Ni -1.877 5.532 40.201", "Si -1.860 5.523 42.435", "Si 1.974 3.309 40.756", "Ni -3.786 6.634 43.185", "Si -3.802 6.644 45.497", "Si 0.060 4.414 43.909", "Ni 0.047 2.198 40.202", "Si 0.064 2.189 42.435", "Si 0.049 6.643 40.756", "Ni -1.861 3.300 43.185", "Si -1.877 3.310 45.497", "Si 1.985 1.080 43.909", "Ni 1.972 5.532 40.202", "Si 1.989 5.523 42.435", "Si -1.876 3.309 40.756", "Ni 0.064 6.634 43.185", "Si 0.048 6.644 45.497", "Si 3.910 4.414 43.909", "Ni 3.897 2.198 40.201", "Si 3.914 2.189 42.435", "Si -3.801 6.642 40.756", "Ni 1.989 3.301 43.185", "Si 1.973 3.310 45.497", "Si 5.835 1.080 43.909", "Si 3.898 4.421 39.379", "Ni 5.818 1.090 46.246", "Si 5.796 1.103 48.575", "Si -1.885 5.537 47.013", "Ni 3.867 2.217 49.332", "Si 3.862 2.220 51.662", "Si -3.835 6.663 50.129", "Ni 1.937 3.331 52.422", "Si 5.787 1.108 53.181", "Ni 3.893 4.424 46.246", "Si 3.871 4.437 48.575", "Si 0.040 2.203 47.013", "Ni 1.942 5.551 49.332", "Si 1.937 5.554 51.662", "Si -1.910 3.330 50.129", "Ni 0.012 6.665 52.422", "Si 3.862 4.442 53.181", "Ni 1.968 1.090 46.246", "Si 1.947 1.103 48.575", "Si 1.964 5.537 47.013", "Ni 0.017 2.217 49.332", "Si 0.013 2.220 51.662", "Si 0.015 6.663 50.129", "Ni -1.912 3.331 52.422", "Si 1.937 1.108 53.181", "Ni 0.044 4.424 46.246", "Si 0.022 4.437 48.575", "Si 3.889 2.203 47.013", "Ni -1.908 5.551 49.332", "Si -1.912 5.554 51.662", "Si 1.940 3.330 50.129", "Ni -3.837 6.665 52.422", "Si 0.012 4.442 53.181"], "doped": ["Si -1.917 3.330 8.146", "Si 0.008 4.442 8.906", "Si 0.016 4.438 11.262", "Si 1.941 5.549 12.051", "Si 1.948 5.546 14.408", "Si -3.827 6.657 15.197", "Si -3.820 6.655 17.556", "Si -3.842 6.665 8.146", "Si 1.932 1.108 8.906", "Si 1.940 1.104 11.261", "Si 3.866 2.215 12.050", "Si 3.872 2.212 14.407", "Si -1.902 3.323 15.196", "Si -1.896 3.321 17.554", "Si 1.932 3.331 8.146", "Si 3.857 4.442 8.905", "Si 3.865 4.438 11.261", "Si -1.909 5.549 12.050", "Si -1.903 5.546 14.408", "Si 0.023 6.658 15.196", "Si 0.029 6.655 17.554", "Si 0.008 6.664 8.146", "Si 5.782 1.108 8.906", "Si 5.790 1.104 11.261", "Si 0.016 2.215 12.051", "Si 0.022 2.212 14.408", "Si 1.948 3.323 15.196", "Si 1.954 3.321 17.554", "H -1.917 3.330 6.651", "H -3.842 6.665 6.651", "H 1.932 3.330 6.651", "H 0.008 6.664 6.651", "Si 1.955 1.099 18.343", "Si 1.961 1.096 20.702", "Si 3.886 2.206 21.494", "Si 3.891 2.204 23.855", "Si -1.880 3.316 24.638", "Si -1.874 3.316 26.998", "Si 0.048 4.424 27.810", "Si 0.052 4.423 30.180", "Si 1.995 5.541 30.941", "Si 0.030 4.432 18.340", "Si 0.036 4.429 20.698", "Si 1.960 5.540 21.487", "Si 1.965 5.537 23.844", "Si -3.808 6.648 24.628", "Si -3.803 6.646 26.983", "Si 1.971 1.088 27.773", "Si 1.974 1.085 30.127", "Si 3.904 2.198 30.902", "Si 5.803 1.099 18.343", "Si 5.809 1.096 20.702", "Si 0.036 2.207 21.487", "Si 0.041 2.205 23.844", "Si 1.964 3.316 24.638", "Si 1.966 3.315 26.997", "Si 3.897 4.425 27.773", "Si 3.901 4.425 30.127", "Si -1.887 5.540 30.940", "Si 3.879 4.431 18.343", "Si 3.885 4.428 20.701", "Si -1.888 5.540 21.487", "Si -1.883 5.537 23.844", "Si 0.042 6.645 24.637", "Si 0.046 6.641 26.996", "Si 5.823 1.088 27.773", "Si 5.829 1.086 30.127", "Si 0.054 2.181 30.938", "Si 2.024 5.555 33.300", "Si -3.789 6.639 34.270", "B -3.787 6.637 36.348", "Si 1.803 0.974 36.992", "Si 1.988 1.069 39.349", "Si 3.906 2.195 33.252", "Si -1.857 3.310 34.019", "Si -1.889 3.291 36.370", "Si 0.065 4.415 37.051", "Si 0.072 4.409 39.396", "Si -1.913 5.555 33.300", "Si 0.059 6.629 34.019", "Si 0.062 6.669 36.369", "Si 6.025 0.973 36.993", "Si 5.857 1.068 39.352", "Si 0.057 2.145 33.297", "Si 1.976 3.310 34.018", "Si 2.014 3.289 36.368", "Si 3.913 4.628 36.994", "Ni -1.854 5.519 40.205", "Si -1.850 5.519 42.434", "Si 2.001 3.296 40.737", "Ni -3.777 6.631 43.182", "Si -3.794 6.641 45.492", "Si 0.069 4.411 43.902", "Ni 0.071 2.187 40.203", "Si 0.074 2.184 42.433", "Si 0.069 6.641 40.738", "Ni -1.854 3.295 43.177", "Si -1.871 3.306 45.490", "Si 1.996 1.077 43.906", "Ni 1.994 5.523 40.203", "Si 2.000 5.518 42.432", "Si -1.860 3.293 40.741", "Ni 0.074 6.633 43.176", "Si 0.056 6.642 45.489", "Si 3.918 4.409 43.906", "Ni 3.919 2.188 40.173", "Si 3.925 2.184 42.412", "Si -3.778 6.632 40.748", "Ni 2.000 3.295 43.175", "Si 1.981 3.306 45.488", "Si 5.842 1.077 43.906", "Si 3.924 4.419 39.352", "Ni 5.826 1.087 46.245", "Si 5.800 1.101 48.575", "Si -1.876 5.533 47.010", "Ni 3.871 2.215 49.333", "Si 3.862 2.220 51.662", "Si -3.831 6.662 50.128", "Ni 1.937 3.331 52.422", "Si 5.787 1.108 53.181", "Ni 3.901 4.419 46.244", "Si 3.876 4.434 48.575", "Si 0.049 2.200 47.010", "Ni 1.945 5.549 49.331", "Si 1.937 5.554 51.662", "Si -1.906 3.328 50.128", "Ni 0.012 6.665 52.422", "Si 3.862 4.442 53.181", "Ni 1.978 1.086 46.244", "Si 1.951 1.101 48.575", "Si 1.973 5.532 47.010", "Ni 0.021 2.216 49.331", "Si 0.013 2.220 51.662", "Si 0.018 6.661 50.128", "Ni -1.912 3.331 52.422", "Si 1.937 1.108 53.181", "Ni 0.052 4.420 46.240", "Si 0.026 4.435 48.572", "Si 3.898 2.199 47.013", "Ni -1.904 5.549 49.331", "Si -1.912 5.554 51.662", "Si 1.943 3.328 50.128", "Ni -3.837 6.665 52.422", "Si 0.012 4.442 53.181"]}, "notes_on_the_results": {"warnings": ["In r²SCAN the Fermi level of the doped cell lies at or past a band edge of Si. Carriers then limit the shift, which depends on the method's gap and the slab's thickness.", "In HSE06 the Fermi level of the doped cell lies at or past a band edge of Si. Carriers then limit the shift, which depends on the method's gap and the slab's thickness.", "In r²SCAN the segregation energy from NiSi₂ changes by −0.22 eV at the lower density, so the main value isn't a lone dopant's."]}, "run_times": ["r²SCAN relaxation in our DFT code, 18 runs (144 atoms): 110 to 305 s each on 16 vCPUs (AMD EPYC).", "search of the dopant's sites with the learned potential PET-MAD (144 atoms): 681 s on 16 vCPUs (AMD EPYC).", "r²SCAN single point in our DFT code, 24 runs (144 atoms): 82 to 376 s each on 16 vCPUs (AMD EPYC).", "HSE06 single point in our DFT code, 12 runs (144 atoms): 201 to 380 s each on 32 vCPUs (AMD EPYC).", "r²SCAN relaxation in our DFT code, 4 runs (576 atoms): 584 to 1,438 s each on 60 vCPUs (Intel Xeon).", "r²SCAN single point in our DFT code, 4 runs (576 atoms): 631 to 1,077 s each on 60 vCPUs (AMD EPYC, Intel Xeon).", "r²SCAN band edges of a bulk crystal in our DFT code, 2 runs (2 atoms): 5 s each on 16 vCPUs (AMD EPYC).", "HSE06 band edges of a bulk crystal in our DFT code (2 atoms): 7 s on 16 vCPUs (AMD EPYC)."]}